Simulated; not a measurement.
{"formula": "Pt2CuSn", "space_group": "I4/mmm", "property": "plasma frequency and Fermi velocity", "method": {"name": "r²SCAN", "program": "The DFT code and BoltzTraP2 26.3.1", "known_error": "In our tests on 28 metals, its plasma frequencies missed the measured ones by 13% in the median and were mostly too high, most of all in the magnets Fe and FeSn, at 1.7 and 2.6 times the measured."}, "notes": ["BoltzTraP2 interpolated the bands from 301 irreducible k-points. The sums over the Fermi surface are at 300 K, without spin–orbit coupling. The plasma frequency is Drude's, unscreened. All electrons are taken to have one mean free path λ, which isn't calculated. Correlations that make electrons heavier are left out."], "values": {"plasma_frequency_eV": 7.04, "rms_fermi_velocity_1e5_m_per_s": 10.8, "resistivity_times_mean_free_path_1e-16_ohm_m2": 11.2, "lowest_plasma_frequency_eV": 5.9, "highest_plasma_frequency_eV": 8.89, "resistivity_times_mean_free_path_along_best_axis_1e-16_ohm_m2": 7.12, "resistivity_times_mean_free_path_along_worst_axis_1e-16_ohm_m2": 15.6}, "structure": {"cell": {"a": 4.03, "c": 7.637}, "sites": [["Pt", "4d", 0, 0.5, 0.25], ["Cu", "2a", 0, 0, 0], ["Sn", "2b", 0, 0, 0.5]], "relaxed_in": "r²SCAN", "starting_structure": "a calculated one from the Alexandria database"}, "ground_state": {"method": "r²SCAN", "program": "dft", "energy_above_hull_meV_per_atom": 43, "magnetic_order": "none"}, "notes_on_the_results": {"notes": ["The plasma frequency is 5.90 eV in the ab plane and 8.89 along c, with a root mean square of 7.04. On their own k-mesh, these sums have 0.25 states per eV and atom at the Fermi level.", "The resistivity times λ is 15.6 × 10⁻¹⁶ Ω m² in the ab plane and 7.12 along c, with a harmonic mean of 11.2."]}, "run_times": {"this_property": ["r²SCAN single point with band energies, 3 runs (4 atoms, 800 k-points): from 10 s (bands at 114 k-points) to 15 s (bands at 320 k-points) on 4 vCPUs (AMD EPYC), summing to 39 s.", "BoltzTraP2, band interpolation and Boltzmann transport, 2 runs (4 atoms, 4 bands): 9 s (301 irreducible k-points) and 10 s (114 irreducible k-points) on 4 vCPUs (AMD EPYC).", "Together these used 3.9 vCPU-minutes."]}}